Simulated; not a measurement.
{"series": "Wet etching of Ge(GeH₃)(SiH₃)₂–H, with 3 further water molecules", "what_changes": "the etchant", "about": "These values are gathered from the members' own records, and the series may have further members that aren't given here. A pair of members is compared in the methods that have both. The methods disagree on it if two put it in opposite orders, each by more than any stated margin, and it's otherwise too close to tell if one is within that margin. Signs are counted likewise. A percentage is null where the mean size is within the margin. Agreement between methods doesn't show that they're right.", "quantities": [{"quantity": "the free-energy barrier at 25 °C, in kJ/mol, as the largest rise from the separate reactants, their complex or an intermediate", "methods_and_checks": ["Each cluster is a free molecule, whose name gives the bond that breaks after a dash, or as atoms 1 and 2 of its SMILES, and one step's rate isn't a film's etch rate. The functionals' values are def2-TZVPD single points by PySCF 2.15.1, in SMD water unless another continuum is named, on B3LYP-D4's structures, which a learned potential proposed, and with B3LYP-D4's vibrations. Any CCSD(T) is Psi4 1.11's DLPNO, with MP2's correction to the basis limit and ωB97M-V's solvation. The separate reactants are the cluster alone, and the etchant with its waters, each at 1 mol/L but for water, which is pure. Every method's barrier is along the path whose top is the lowest found by ωB97M-V, though it may start from a minimum beside that path, and every method's highest free energy is on that same path, which needn't be the lowest by the other methods. These calculations missed their check against measurements. ωB97M-V's barriers are 13 kJ/mol (17%) off on average for molecules in water, and order 49 of 53 clearly different pairs rightly, but its differences are about as far off as the measured ones are large. Against films' etch rates it's 27 kJ/mol (30%) off for Si, Ge and their compounds, and 44 (54%) too low for metals' oxides. It orders only 24 of 35 clear pairs of films rightly, and wrongly makes nitride faster than silica in dilute HF, and Ge slower than Si in H₂O₂.", {"for": ["OH⁻"], "about": "Water's own path also runs in such a bath, so a barrier above water's doesn't mean that this etchant slows the step."}, {"for": ["H₂O₂, as an oxidant", "HO₂⁻, as an oxidant", "peracetic acid, as an oxidant"], "about": "In our oxidations by peroxides, ωB97M-V is on average 14 kJ/mol (about 12% of the barrier) above CCSD(T) at 100 highest saddles whose O–O is over 1.7 Å, by up to 49, but on average level with it at 292 shorter ones. So a barrier with a long O–O is probably too high, and its choice between two mechanisms with unlike O–O lengths is unreliable."}, {"for": ["H₂O₂, as an oxidant", "HO₂⁻, as an oxidant", "peracetic acid, as an oxidant"], "about": "The products' complex is the lowest oxidised form that was found, which may lie further steps beyond the last saddle."}], "members": [{"member": "water", "note": "Direct.", "ωB97M-V": 193.9, "PBE0-D3(BJ)": 184.1, "r²SCAN-D4": 177.2, "LC-ωPBE-D3(BJ)": 197.0, "ωB97M-V in C-PCM": 218.5}, {"member": "OH⁻", "note": "Direct.", "ωB97M-V": 133.9, "PBE0-D3(BJ)": 129.1, "r²SCAN-D4": 121.1, "LC-ωPBE-D3(BJ)": 137.6, "ωB97M-V in C-PCM": 142.1}, {"member": "HF", "note": "Direct.", "ωB97M-V": 149.5, "PBE0-D3(BJ)": 146.2, "r²SCAN-D4": 135.5, "LC-ωPBE-D3(BJ)": 151.8, "ωB97M-V in C-PCM": 171.8}, {"member": "F⁻", "note": "Direct.", "ωB97M-V": 181.4, "PBE0-D3(BJ)": 181.2, "r²SCAN-D4": 170.1, "LC-ωPBE-D3(BJ)": 189.3, "ωB97M-V in C-PCM": 195.4}, {"member": "HF₂⁻", "note": "Direct.", "ωB97M-V": 146.8, "PBE0-D3(BJ)": 145.5, "r²SCAN-D4": 131.5, "LC-ωPBE-D3(BJ)": 155.5, "ωB97M-V in C-PCM": 146.5}, {"member": "H₂O₂, as an oxidant", "note": "Oxidation in one step. Its record lists a doubt.", "ωB97M-V": 159.6, "PBE0-D3(BJ)": 123.3, "r²SCAN-D4": 85.2, "LC-ωPBE-D3(BJ)": 181.6, "ωB97M-V in C-PCM": 169.7}, {"member": "HO₂⁻, as an oxidant", "note": "Oxidation in one step.", "ωB97M-V": 143.6, "PBE0-D3(BJ)": 117.3, "r²SCAN-D4": 86.3, "LC-ωPBE-D3(BJ)": 167.7, "ωB97M-V in C-PCM": 152.2}, {"member": "peracetic acid, as an oxidant", "note": "Oxidation in one step. Its record lists a doubt.", "ωB97M-V": 119.6, "PBE0-D3(BJ)": 90.7, "r²SCAN-D4": 58.6, "LC-ωPBE-D3(BJ)": 137.3, "ωB97M-V in C-PCM": 136.4}], "agreement": {"margin": 4.0, "all methods": {"on_each_member's_sign": {"agree": 8, "disagree": 0}, "on_each_pair's_order": {"agree": 18, "disagree": 6, "too_close_to_tell": 4}}, "PBE0-D3(BJ) against ωB97M-V": {"on_each_member's_sign": {"agree": 8, "disagree": 0}, "on_each_pair's_order": {"agree": 21, "disagree": 4, "too_close_to_tell": 3}, "mean_difference": -13.9, "mean_absolute_difference_as_percent_of_the_mean_size": 9.0, "mean_absolute_difference_in_changes_between_members_as_percent_of_their_mean_size": 57.5}, "r²SCAN-D4 against ωB97M-V": {"on_each_member's_sign": {"agree": 8, "disagree": 0}, "on_each_pair's_order": {"agree": 21, "disagree": 4, "too_close_to_tell": 3}, "mean_difference": -32.9, "mean_absolute_difference_as_percent_of_the_mean_size": 21.4, "mean_absolute_difference_in_changes_between_members_as_percent_of_their_mean_size": 100.7}, "LC-ωPBE-D3(BJ) against ωB97M-V": {"on_each_member's_sign": {"agree": 8, "disagree": 0}, "on_each_pair's_order": {"agree": 24, "disagree": 1, "too_close_to_tell": 3}, "mean_difference": 11.2, "mean_absolute_difference_as_percent_of_the_mean_size": 7.3, "mean_absolute_difference_in_changes_between_members_as_percent_of_their_mean_size": 35.9}, "ωB97M-V in C-PCM against ωB97M-V": {"on_each_member's_sign": {"agree": 8, "disagree": 0}, "on_each_pair's_order": {"agree": 25, "disagree": 0, "too_close_to_tell": 3}, "mean_difference": 13.0, "mean_absolute_difference_as_percent_of_the_mean_size": 8.5, "mean_absolute_difference_in_changes_between_members_as_percent_of_their_mean_size": 33.8}}}, {"quantity": "the path's highest free energy above the separate reactants at 25 °C, in kJ/mol", "methods_and_checks": ["Each cluster is a free molecule, whose name gives the bond that breaks after a dash, or as atoms 1 and 2 of its SMILES, and one step's rate isn't a film's etch rate. The functionals' values are def2-TZVPD single points by PySCF 2.15.1, in SMD water unless another continuum is named, on B3LYP-D4's structures, which a learned potential proposed, and with B3LYP-D4's vibrations. Any CCSD(T) is Psi4 1.11's DLPNO, with MP2's correction to the basis limit and ωB97M-V's solvation. The separate reactants are the cluster alone, and the etchant with its waters, each at 1 mol/L but for water, which is pure. Every method's barrier is along the path whose top is the lowest found by ωB97M-V, though it may start from a minimum beside that path, and every method's highest free energy is on that same path, which needn't be the lowest by the other methods. These calculations missed their check against measurements. ωB97M-V's barriers are 13 kJ/mol (17%) off on average for molecules in water, and order 49 of 53 clearly different pairs rightly, but its differences are about as far off as the measured ones are large. Against films' etch rates it's 27 kJ/mol (30%) off for Si, Ge and their compounds, and 44 (54%) too low for metals' oxides. It orders only 24 of 35 clear pairs of films rightly, and wrongly makes nitride faster than silica in dilute HF, and Ge slower than Si in H₂O₂.", {"for": ["OH⁻"], "about": "Water's own path also runs in such a bath, so a barrier above water's doesn't mean that this etchant slows the step."}, {"for": ["H₂O₂, as an oxidant", "HO₂⁻, as an oxidant", "peracetic acid, as an oxidant"], "about": "In our oxidations by peroxides, ωB97M-V is on average 14 kJ/mol (about 12% of the barrier) above CCSD(T) at 100 highest saddles whose O–O is over 1.7 Å, by up to 49, but on average level with it at 292 shorter ones. So a barrier with a long O–O is probably too high, and its choice between two mechanisms with unlike O–O lengths is unreliable."}, {"for": ["H₂O₂, as an oxidant", "HO₂⁻, as an oxidant", "peracetic acid, as an oxidant"], "about": "The products' complex is the lowest oxidised form that was found, which may lie further steps beyond the last saddle."}], "members": [{"member": "water", "ωB97M-V": 193.9, "PBE0-D3(BJ)": 184.1, "r²SCAN-D4": 177.2, "LC-ωPBE-D3(BJ)": 197.0, "ωB97M-V in C-PCM": 218.5}, {"member": "OH⁻", "ωB97M-V": 133.9, "PBE0-D3(BJ)": 129.1, "r²SCAN-D4": 121.1, "LC-ωPBE-D3(BJ)": 137.6, "ωB97M-V in C-PCM": 142.1}, {"member": "HF", "ωB97M-V": 149.5, "PBE0-D3(BJ)": 146.2, "r²SCAN-D4": 135.5, "LC-ωPBE-D3(BJ)": 151.8, "ωB97M-V in C-PCM": 171.8}, {"member": "F⁻", "ωB97M-V": 181.4, "PBE0-D3(BJ)": 181.2, "r²SCAN-D4": 170.1, "LC-ωPBE-D3(BJ)": 189.3, "ωB97M-V in C-PCM": 195.4}, {"member": "HF₂⁻", "ωB97M-V": 146.8, "PBE0-D3(BJ)": 145.5, "r²SCAN-D4": 131.5, "LC-ωPBE-D3(BJ)": 155.5, "ωB97M-V in C-PCM": 146.5}, {"member": "H₂O₂, as an oxidant", "ωB97M-V": 159.6, "PBE0-D3(BJ)": 123.3, "r²SCAN-D4": 85.2, "LC-ωPBE-D3(BJ)": 181.6, "ωB97M-V in C-PCM": 169.7}, {"member": "HO₂⁻, as an oxidant", "ωB97M-V": 143.6, "PBE0-D3(BJ)": 117.3, "r²SCAN-D4": 86.3, "LC-ωPBE-D3(BJ)": 167.7, "ωB97M-V in C-PCM": 152.2}, {"member": "peracetic acid, as an oxidant", "ωB97M-V": 119.6, "PBE0-D3(BJ)": 90.7, "r²SCAN-D4": 58.6, "LC-ωPBE-D3(BJ)": 137.3, "ωB97M-V in C-PCM": 136.4}], "agreement": {"margin": 4.0, "all methods": {"on_each_member's_sign": {"agree": 8, "disagree": 0}, "on_each_pair's_order": {"agree": 18, "disagree": 6, "too_close_to_tell": 4}}, "PBE0-D3(BJ) against ωB97M-V": {"on_each_member's_sign": {"agree": 8, "disagree": 0}, "on_each_pair's_order": {"agree": 21, "disagree": 4, "too_close_to_tell": 3}, "mean_difference": -13.9, "mean_absolute_difference_as_percent_of_the_mean_size": 9.0, "mean_absolute_difference_in_changes_between_members_as_percent_of_their_mean_size": 57.5}, "r²SCAN-D4 against ωB97M-V": {"on_each_member's_sign": {"agree": 8, "disagree": 0}, "on_each_pair's_order": {"agree": 21, "disagree": 4, "too_close_to_tell": 3}, "mean_difference": -32.9, "mean_absolute_difference_as_percent_of_the_mean_size": 21.4, "mean_absolute_difference_in_changes_between_members_as_percent_of_their_mean_size": 100.7}, "LC-ωPBE-D3(BJ) against ωB97M-V": {"on_each_member's_sign": {"agree": 8, "disagree": 0}, "on_each_pair's_order": {"agree": 24, "disagree": 1, "too_close_to_tell": 3}, "mean_difference": 11.2, "mean_absolute_difference_as_percent_of_the_mean_size": 7.3, "mean_absolute_difference_in_changes_between_members_as_percent_of_their_mean_size": 35.9}, "ωB97M-V in C-PCM against ωB97M-V": {"on_each_member's_sign": {"agree": 8, "disagree": 0}, "on_each_pair's_order": {"agree": 25, "disagree": 0, "too_close_to_tell": 3}, "mean_difference": 13.0, "mean_absolute_difference_as_percent_of_the_mean_size": 8.5, "mean_absolute_difference_in_changes_between_members_as_percent_of_their_mean_size": 33.8}}}, {"quantity": "the free energy of the whole reaction with the neutral reagent, between separate molecules with no explicit water at 25 °C, in kJ/mol", "methods_and_checks": ["Each cluster is a free molecule, whose name gives the bond that breaks after a dash, or as atoms 1 and 2 of its SMILES, and one step's rate isn't a film's etch rate. The functionals' values are def2-TZVPD single points by PySCF 2.15.1, in SMD water unless another continuum is named, on B3LYP-D4's structures, which a learned potential proposed, and with B3LYP-D4's vibrations. Any CCSD(T) is Psi4 1.11's DLPNO, with MP2's correction to the basis limit and ωB97M-V's solvation. The separate reactants are the cluster alone, and the etchant with its waters, each at 1 mol/L but for water, which is pure.", "Against eight measured equilibria, ωB97M-V's net reactions are 28 kJ/mol (109%) too favourable for the four in which HF replaces a borate's OH, and 6 (47%) off on average for the rest.", {"for": ["HF"], "about": "Against the NBS tables (Wagman et al., J. Phys. Chem. Ref. Data 11, Suppl. 2, 1982), ωB97M-V in SMD hydrates a lone HF 14 kJ/mol (43%) too weakly, and a water 4 kJ/mol (16%) too strongly, which by itself makes the side with HF too high."}], "members": [{"member": "water", "ωB97M-V": 13.6, "PBE0-D3(BJ)": 18.9, "r²SCAN-D4": 8.5, "LC-ωPBE-D3(BJ)": 18.3, "CCSD(T)": 17.6, "ωB97M-V in C-PCM": 10.7}, {"member": "HF", "ωB97M-V": -18.3, "PBE0-D3(BJ)": -9.7, "r²SCAN-D4": -23.4, "LC-ωPBE-D3(BJ)": -12.1, "CCSD(T)": -9.3, "ωB97M-V in C-PCM": -18.7}, {"member": "H₂O₂, as an oxidant", "ωB97M-V": -343.9, "PBE0-D3(BJ)": -339.3, "r²SCAN-D4": -340.7, "LC-ωPBE-D3(BJ)": -343.7, "CCSD(T)": -352.8, "ωB97M-V in C-PCM": -336.9}, {"member": "peracetic acid, as an oxidant", "ωB97M-V": -347.2, "PBE0-D3(BJ)": -340.3, "r²SCAN-D4": -334.6, "LC-ωPBE-D3(BJ)": -348.1, "CCSD(T)": -353.4, "ωB97M-V in C-PCM": -338.3}], "agreement": {"margin": 4.0, "all methods": {"on_each_member's_sign": {"agree": 4, "disagree": 0}, "on_each_pair's_order": {"agree": 5, "disagree": 1}}, "PBE0-D3(BJ) against ωB97M-V": {"on_each_member's_sign": {"agree": 4, "disagree": 0}, "on_each_pair's_order": {"agree": 5, "disagree": 0, "too_close_to_tell": 1}, "mean_difference": 6.35, "mean_absolute_difference_as_percent_of_the_mean_size": 3.5, "mean_absolute_difference_in_changes_between_members_as_percent_of_their_mean_size": 1.0}, "r²SCAN-D4 against ωB97M-V": {"on_each_member's_sign": {"agree": 4, "disagree": 0}, "on_each_pair's_order": {"agree": 5, "disagree": 0, "too_close_to_tell": 1}, "mean_difference": 1.4, "mean_absolute_difference_as_percent_of_the_mean_size": 3.6, "mean_absolute_difference_in_changes_between_members_as_percent_of_their_mean_size": 4.4}, "LC-ωPBE-D3(BJ) against ωB97M-V": {"on_each_member's_sign": {"agree": 4, "disagree": 0}, "on_each_pair's_order": {"agree": 5, "disagree": 0, "too_close_to_tell": 1}, "mean_difference": 2.55, "mean_absolute_difference_as_percent_of_the_mean_size": 1.7, "mean_absolute_difference_in_changes_between_members_as_percent_of_their_mean_size": 1.8}, "CCSD(T) against ωB97M-V": {"on_each_member's_sign": {"agree": 4, "disagree": 0}, "on_each_pair's_order": {"agree": 5, "disagree": 0, "too_close_to_tell": 1}, "mean_difference": -0.525, "mean_absolute_difference_as_percent_of_the_mean_size": 3.9, "mean_absolute_difference_in_changes_between_members_as_percent_of_their_mean_size": 4.5}, "ωB97M-V in C-PCM against ωB97M-V": {"on_each_member's_sign": {"agree": 4, "disagree": 0}, "on_each_pair's_order": {"agree": 5, "disagree": 0, "too_close_to_tell": 1}, "mean_difference": 3.15, "mean_absolute_difference_as_percent_of_the_mean_size": 2.7, "mean_absolute_difference_in_changes_between_members_as_percent_of_their_mean_size": 3.0}}}]}